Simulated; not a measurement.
{"material": "Ba(110) on ThO₂(111) (fluorite structure)", "family": "metal films on oxides and halides", "design": {"metal": "Ba(110)", "substrate": "ThO2(111)"}, "interface": "Ba(110) on ThO₂(111) (fluorite structure)", "metal_structure": "bcc", "model": "A clean film on a clean face, at 0 K. It is strained to a common cell with at least six of its atoms to a layer, and never to a smaller one or a multiple of that, even where the two lattices match, so it usually meets the face at many different sites. The work of adhesion is the work to part them, or twice the metal's surface energy if that is less. The contact angle follows from it by the Young–Dupré equation.", "method": "r²SCAN+rVV10 with PAW at 450 eV, in the DFT code. The learned potential PET-MAD searched for the face's reconstruction and the film's placing, and DFT relaxed the lowest that it found, with the ceramic's lower half held and the film's outer layers rigid. There is no dipole correction. Each material's crystal and surface energy, and an insulator's band edges, were calculated once beforehand, and aren't among this design's timed runs.", "check_against_measurements": {"summary": "The work of adhesion was compared with published wetting, mostly read at second hand (Harding 1970, Ogino 1973, Li 1992, Gladkikh 2015, and others). Nearly all is of liquid drops, whose works were divided by 0.78, the median ratio of the liquids' measured tensions to the calculated surface energies. On 46 pairs, changes were 0.73 J/m² off, against 0.84 for predicting none, but changes of substrate alone were no better than predicting none, and Fe, Co and Ni on silica came out about 1 J/m² too low. So the least change is supported only for a change of metal. A single contact angle, fitted to all pairs, does better, at 0.60. Pairs that reacted in the laboratory were left out, though some are allowed here, such as Ti on MgO. The angle was not scored, and the height and the barrier are unchecked. Three pairs that were found later, on Y₂O₃ and BaTiO₃, were missed by 0.4 to 0.6 J/m², and leave those figures nearly as they are. Only 16 of the listed crystals were compared, so the rest are unchecked, as are films of Sb, Bi and compounds.", "properties": {"work of adhesion": {"bar": "missed, with an error in a change of 0.73 J/m² where at most 0.45 was allowed, and 73% of signs right where 80% were needed", "least_change_taken_as_resolved": "0.8 J/m²"}}, "failed": {"a work of adhesion's change between two substrates": "an error in a change of 0.68 J/m², against a bar of 0.45 and 0.60 for predicting no change"}}, "work_of_adhesion_J_per_m2": 0.61, "work_to_part_J_per_m2": 0.61, "work_to_part_before_sides_relax_J_per_m2": 0.73, "work_to_part_by_PET_MAD_J_per_m2": 0.55, "given_back_as_sides_relax_J_per_m2": {"film": 0.06, "ceramic": 0.05}, "contact_angle_degrees": 58, "metal_surface_energy_J_per_m2": 0.4, "ceramic_surface_energy_mean_of_both_faces_J_per_m2": 1.17, "first_layer_above_highest_ceramic_atom_angstrom": 2.64, "first_layer_to_nearest_ceramic_atom": {"Ba–O": {"least_angstrom": 2.71, "mean_angstrom": 2.74, "film_atoms": 7, "film_atoms_near_the_least": 7, "near_means_within_angstrom": 0.35}, "Ba–Th": {"least_angstrom": 3.86, "mean_angstrom": 4.03, "film_atoms": 7, "film_atoms_near_the_least": 7, "near_means_within_angstrom": 0.35}}, "in_the_top_angstrom_of_a_cell_of_the_bare_face": "1 O and 1 Th", "area_angstrom2": 121.6, "film_principal_strains": [0.014, -0.0341], "angle_as_laid_between_film_shortest_in_plane_bond_and_face_shortest_repeat_degrees": 6.6, "k_mesh": [4, 2, 1], "electron_barrier_with_HSE06_edges_eV": 1.05, "ceramic_HSE06_gap_on_its_mesh_eV": 6.26, "barrier_range_over_the_middle_atoms_eV": 0.27, "barrier_definition": "The bulk's HSE06 conduction edge, lined up on the electrostatic potential at the slab's middle atoms, less the slab's r²SCAN+rVV10 Fermi level. The range is the span of those atoms' line-ups. That span is between single sites of a thin, relaxed slab, and isn't the mean's error. In 173 test designs the innermost atoms alone moved the mean by at most about 0.25 eV.", "bulk_HSE06_and_r2SCAN_edges_seconds_on_16_CPUs": 8, "structure_relaxed_by_PET_MAD": {"cell_angstrom": [[5.926, 3.421, 0.0], [-5.926, 17.106, 0.0], [0.0, 0.0, 32.286]], "elements": ["O", "O", "O", "O", "O", "O", "O", "O", "O", "Th", "Th", "Th", "Th", "Th", "Th", "Th", "Th", "Th", "O", "O", "O", "O", "O", "O", "O", "O", "O", "O", "O", "O", "O", "O", "O", "O", "O", "O", "Th", "Th", "Th", "Th", "Th", "Th", "Th", "Th", "Th", "O", "O", "O", "O", "O", "O", "O", "O", "O", "O", "O", "O", "O", "O", "O", "O", "O", "O", "Th", "Th", "Th", "Th", "Th", "Th", "Th", "Th", "Th", "O", "O", "O", "O", "O", "O", "O", "O", "O", "Ba", "Ba", "Ba", "Ba", "Ba", "Ba", "Ba", "Ba", "Ba", "Ba", "Ba", "Ba", "Ba", "Ba", "Ba", "Ba", "Ba", "Ba", "Ba", "Ba", "Ba", "Ba", "Ba", "Ba", "Ba", "Ba", "Ba", "Ba"], "positions_angstrom": [[-0.001, 15.966, 5.5], [-3.952, 15.966, 5.5], [1.974, 12.545, 5.5], [-1.977, 12.545, 5.5], [3.949, 9.124, 5.5], [-0.001, 9.124, 5.5], [3.949, 2.282, 5.5], [-0.001, 2.282, 5.5], [1.974, 5.703, 5.5], [-1.977, 14.827, 6.263], [-0.002, 18.248, 6.263], [-0.002, 11.405, 6.263], [1.973, 14.827, 6.263], [1.973, 7.984, 6.263], [-1.977, 7.984, 6.263], [1.973, 1.142, 6.263], [3.948, 4.563, 6.263], [-0.002, 4.563, 6.263], [-3.952, 13.685, 7.082], [-1.977, 17.106, 7.082], [-1.977, 10.264, 7.082], [-0.001, 13.685, 7.082], [-0.001, 6.842, 7.082], [1.974, 10.264, 7.082], [5.924, 3.421, 7.082], [1.974, 3.421, 7.082], [3.949, 6.842, 7.082], [-1.975, 14.825, 8.637], [-0.0, 18.246, 8.637], [-0.0, 11.404, 8.637], [1.975, 14.825, 8.637], [1.975, 7.982, 8.637], [-1.975, 7.982, 8.637], [-3.951, 18.246, 8.637], [3.95, 4.561, 8.637], [-0.0, 4.561, 8.637], [-3.95, 13.685, 9.46], [-1.975, 17.106, 9.46], [-1.975, 10.264, 9.46], [-0.0, 13.685, 9.46], [-0.0, 6.842, 9.46], [1.975, 10.264, 9.46], [0.0, 0.0, 9.46], [1.975, 3.421, 9.46], [3.95, 6.842, 9.46], [0.015, 15.955, 10.339], [-3.932, 15.964, 10.325], [1.974, 12.545, 10.363], [-1.978, 12.548, 10.362], [-1.978, 5.722, 10.339], [0.0, 9.12, 10.362], [-1.996, 19.378, 10.295], [-0.02, 2.27, 10.296], [1.98, 5.722, 10.326], [-3.977, 13.707, 11.942], [-1.941, 17.101, 11.884], [-1.973, 10.269, 11.954], [-0.006, 13.712, 11.954], [0.002, 6.812, 11.941], [1.992, 10.25, 11.952], [-0.016, -0.035, 11.818], [1.932, 3.43, 11.818], [3.957, 6.878, 11.884], [-0.006, 15.976, 12.694], [-3.967, 16.001, 12.658], [1.986, 12.554, 12.734], [-1.977, 12.559, 12.728], [-1.974, 5.696, 12.693], [0.008, 9.121, 12.727], [3.894, 2.292, 12.605], [-0.025, 2.232, 12.605], [1.99, 5.674, 12.657], [-2.0, 14.91, 13.62], [-0.076, 18.426, 13.647], [0.007, 11.414, 13.614], [-3.962, 11.451, 13.622], [2.026, 7.931, 13.619], [-1.948, 7.96, 13.621], [1.922, 1.154, 13.38], [3.933, 4.516, 13.38], [0.107, 4.417, 13.648], [2.249, 7.605, 16.25], [-1.814, 7.776, 16.316], [0.024, 11.414, 16.324], [-4.041, 11.64, 16.32], [-2.155, 15.245, 16.253], [-6.363, 15.796, 16.108], [0.622, 3.681, 16.103], [-2.068, 1.474, 19.542], [-0.419, 5.431, 19.741], [1.291, 9.302, 19.808], [-2.901, 9.718, 19.812], [-1.162, 13.557, 19.811], [-5.367, 14.013, 19.747], [-3.697, 17.988, 19.548], [2.635, 7.054, 23.244], [-1.598, 7.543, 23.244], [0.095, 11.453, 23.244], [-4.137, 11.942, 23.244], [-2.444, 15.852, 23.244], [-6.677, 16.34, 23.244], [0.942, 3.144, 23.244], [-2.021, 1.434, 26.786], [-0.328, 5.344, 26.786], [1.365, 9.254, 26.786], [-2.868, 9.742, 26.786], [-1.174, 13.652, 26.786], [-5.407, 14.141, 26.786], [-3.714, 18.051, 26.786]]}, "structure_relaxed_by_DFT": {"cell_angstrom": [[5.926, 3.421, 0.0], [-5.926, 17.106, 0.0], [0.0, 0.0, 32.286]], "elements": ["O", "O", "O", "O", "O", "O", "O", "O", "O", "Th", "Th", "Th", "Th", "Th", "Th", "Th", "Th", "Th", "O", "O", "O", "O", "O", "O", "O", "O", "O", "O", "O", "O", "O", "O", "O", "O", "O", "O", "Th", "Th", "Th", "Th", "Th", "Th", "Th", "Th", "Th", "O", "O", "O", "O", "O", "O", "O", "O", "O", "O", "O", "O", "O", "O", "O", "O", "O", "O", "Th", "Th", "Th", "Th", "Th", "Th", "Th", "Th", "Th", "O", "O", "O", "O", "O", "O", "O", "O", "O", "Ba", "Ba", "Ba", "Ba", "Ba", "Ba", "Ba", "Ba", "Ba", "Ba", "Ba", "Ba", "Ba", "Ba", "Ba", "Ba", "Ba", "Ba", "Ba", "Ba", "Ba", "Ba", "Ba", "Ba", "Ba", "Ba", "Ba", "Ba"], "positions_angstrom": [[-0.001, 15.966, 5.5], [-3.952, 15.966, 5.5], [1.974, 12.545, 5.5], [-1.977, 12.545, 5.5], [3.949, 9.124, 5.5], [-0.001, 9.124, 5.5], [3.949, 2.282, 5.5], [-0.001, 2.282, 5.5], [1.974, 5.703, 5.5], [-1.977, 14.827, 6.263], [-0.002, 18.248, 6.263], [-0.002, 11.405, 6.263], [1.973, 14.827, 6.263], [1.973, 7.984, 6.263], [-1.977, 7.984, 6.263], [1.973, 1.142, 6.263], [3.948, 4.563, 6.263], [-0.002, 4.563, 6.263], [-3.952, 13.685, 7.082], [-1.977, 17.106, 7.082], [-1.977, 10.264, 7.082], [-0.001, 13.685, 7.082], [-0.001, 6.842, 7.082], [1.974, 10.264, 7.082], [5.924, 3.421, 7.082], [1.974, 3.421, 7.082], [3.949, 6.842, 7.082], [-1.975, 14.825, 8.637], [-0.0, 18.246, 8.637], [-0.0, 11.404, 8.637], [1.975, 14.825, 8.637], [1.975, 7.982, 8.637], [-1.975, 7.982, 8.637], [-3.951, 18.246, 8.637], [3.95, 4.561, 8.637], [-0.0, 4.561, 8.637], [-3.95, 13.685, 9.46], [-1.975, 17.106, 9.46], [-1.975, 10.264, 9.46], [0.0, 13.685, 9.46], [0.0, 6.842, 9.46], [1.975, 10.264, 9.46], [0.0, 0.0, 9.46], [1.975, 3.421, 9.46], [3.95, 6.842, 9.46], [0.013, 15.966, 10.289], [-3.942, 15.963, 10.271], [1.977, 12.546, 10.298], [-1.972, 12.547, 10.297], [-1.97, 5.714, 10.288], [0.004, 9.124, 10.298], [-1.995, 19.379, 10.26], [-0.017, 2.268, 10.26], [1.978, 5.711, 10.272], [-3.96, 13.718, 11.886], [-1.961, 17.106, 11.841], [-1.963, 10.271, 11.9], [0.002, 13.712, 11.9], [0.022, 6.816, 11.886], [2.0, 10.253, 11.9], [-0.02, -0.04, 11.801], [1.932, 3.423, 11.8], [3.958, 6.856, 11.842], [0.0, 16.004, 12.698], [-3.971, 15.993, 12.648], [1.997, 12.558, 12.714], [-1.96, 12.569, 12.712], [-1.945, 5.684, 12.697], [0.029, 9.123, 12.713], [3.888, 2.276, 12.612], [-0.035, 2.229, 12.613], [1.988, 5.669, 12.648], [-1.992, 14.918, 13.521], [-0.073, 18.346, 13.531], [0.027, 11.42, 13.5], [-3.941, 11.464, 13.509], [2.044, 7.922, 13.52], [-1.919, 7.962, 13.508], [1.918, 1.145, 13.332], [3.926, 4.509, 13.331], [0.054, 4.447, 13.532], [2.369, 7.591, 16.188], [-1.757, 7.807, 16.225], [0.073, 11.444, 16.228], [-3.992, 11.68, 16.224], [-2.114, 15.361, 16.188], [-6.3, 15.964, 16.091], [0.79, 3.67, 16.095], [-2.014, 1.496, 19.524], [-0.39, 5.458, 19.742], [1.312, 9.305, 19.806], [-2.892, 9.731, 19.805], [-1.159, 13.585, 19.806], [-5.343, 14.036, 19.74], [-3.66, 18.031, 19.522], [2.629, 7.052, 23.264], [-1.604, 7.54, 23.264], [0.09, 11.45, 23.264], [-4.143, 11.939, 23.264], [-2.45, 15.849, 23.264], [-6.683, 16.338, 23.264], [0.936, 3.142, 23.264], [-2.027, 1.431, 26.805], [-0.334, 5.341, 26.805], [1.359, 9.251, 26.805], [-2.873, 9.74, 26.805], [-1.18, 13.65, 26.805], [-5.413, 14.138, 26.805], [-3.72, 18.048, 26.805]]}, "run_times": ["search of a film's placings with PET-MAD (109 atoms): 198 s on 16 vCPUs (AMD EPYC).", "r²SCAN+rVV10 relaxation of a slab, 5 runs (28 to 109 atoms): 30 to 455 s each on 16 vCPUs (AMD EPYC).", "r²SCAN+rVV10 levels of a slab (109 atoms): 114 s on 16 vCPUs (AMD EPYC)."]}